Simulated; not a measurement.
{"conductor": "Al (fcc)", "space_group": "Fm-3m (225)", "shape": "a free-standing (110) film", "atoms_in_the_bare_cut's_repeat": "Al3", "nominal_thickness_nm_at_r²SCAN's_lattice": 0.42, "series": ["The (110) films of Al (fcc)"], "about": "The ballistic conductance counts the channels that are open along the current, with the atoms at rest. It's the most that this perfect periodic structure could pass, with ideal contacts, and isn't a resistivity: a real line conducts far less once it's longer than a mean free path, and roughness can scatter its surface's states most.", "method": "Plane-wave PAW DFT in VASP, in r²SCAN, PBEsol and RPBE, at 450 eV, with the datasets Al, about 15 Å of vacuum and no dipole correction. The structure is r²SCAN's, and in PBEsol and RPBE it's scaled evenly to that method's own bulk volume, without being relaxed again. The self-consistent run, which gives the work function, has a Gaussian smearing of 0.06 eV, and k-points that span 96 Å or more. In its fixed potential we took the bands and their slopes at 504 k-points in r²SCAN, on a mesh that is 2 times as fine near the Fermi level. Our own script then continued each level linearly across its cell of that mesh, found the chemical potential at 300 K, and averaged the number of open channels over the electrons' energies. The bulk's values are calculated likewise, along the same direction. The nominal thickness is that of a layer that holds the conductor's atoms at the bulk's mean volume for an atom. The excess energy is at 0 K, over as much of the bulk crystal as its atoms make. 1 fΩ m² is 10⁻¹⁵ Ω m², and one quantum is 77.5 µS.", "structure_found_by": "It's a flat cut through the crystal. It keeps r²SCAN's bulk lattice along its plane, in the shortest repeat. PBEsol relaxed all its atoms, both as cut and from a shaken start with no symmetry. The shaken one ended no lower, to within 4 meV, so r²SCAN then relaxed the other. Longer repeats and other packings weren't searched, so it needn't be the lowest form, and a real film might reconstruct or break up. r²SCAN's relaxation has 0.1 eV of smearing, and k-points that span 40 Å or more. With those it also tried a start with parallel moments and one with mixed signs. No moment of 0.1 μB stayed that lowers the cell by 3 meV, so the final runs start with no spin.", "tests": "Our sums gave free electrons' exact conductance within 1% in one, two and three dimensions, but they can miscount at a node or a small gap, usually upwards, unless the mesh there is very fine. Several metals' bulk conductances are within about 1% of those that a second code, our DFT code, gave by another method, and CoSi's and CuAl2's within 3%. A finer mesh moved most tested bulks' by at most about 1%. In seven films, of Cu, Ru, Mo, NiAl, MoP, CoSi and NbAs, a cutoff of 600 eV, 5 Å more vacuum, denser k-points or a finer mesh for the bands moved r²SCAN's conductance by at most 1.1%, its excess energy by 0.4% and its work function by 0.03 eV (0.7%). ", "lab_check": "The conductance hasn't been checked against measurements. The work functions missed our check, on 24 clean faces of ten elements, in films of 1.5 nm or more, against Derry, Kern and Worth's recommended values (as arXiv:1902.07811 quotes them). On average r²SCAN's were 0.28 eV (5.9%) off, PBEsol's 0.20 eV (4.2%) and RPBE's 0.41 eV (8.7%), mostly too low, where our mark was 5%. Their changes between faces were 38 to 43% off, against a mark of 35%, though about 89% had the right sign.", "results": {"r²SCAN": {"ballistic_conductance_along": {"[1-10]": {"in_quanta_of_2e2_over_h_per_nm_of_width": 9.03, "per_area_of_the_cross_section_per_fOhm_m2": 1.65, "the_bulk's_per_fOhm_m2": 1.37, "over_the_bulk's": 1.2, "quanta_with_the_chemical_potential_shifted_by_eV": {"-0.2": 8.36, "-0.1": 8.77, "+0.1": 9.22, "+0.2": 9.27}, "conductivity_over_the_bulk's_if_all_states_had_one_lifetime": 1.04}, "[001]": {"in_quanta_of_2e2_over_h_per_nm_of_width": 6.76, "per_area_of_the_cross_section_per_fOhm_m2": 1.24, "the_bulk's_per_fOhm_m2": 1.48, "over_the_bulk's": 0.838, "quanta_with_the_chemical_potential_shifted_by_eV": {"-0.2": 6.64, "-0.1": 6.71, "+0.1": 6.78, "+0.2": 6.84}, "conductivity_over_the_bulk's_if_all_states_had_one_lifetime": 0.724}}, "density_of_states_at_the_chemical_potential_per_eV_and_atom_of_the_conductor": 0.412, "the_bulk's_density_of_states": 0.375, "work_function_eV": 4.27, "excess_energy_eV_per_atom": 0.508, "excess_energy_per_nominal_surface_J_m2": 1.09}, "PBEsol": {"lengths_scaled_by": 1.0072, "ballistic_conductance_along": {"[1-10]": {"in_quanta_of_2e2_over_h_per_nm_of_width": 9.43, "per_area_of_the_cross_section_per_fOhm_m2": 1.72, "the_bulk's_per_fOhm_m2": 1.46, "over_the_bulk's": 1.18, "quanta_with_the_chemical_potential_shifted_by_eV": {"-0.2": 8.8, "-0.1": 9.17, "+0.1": 9.6, "+0.2": 9.75}, "conductivity_over_the_bulk's_if_all_states_had_one_lifetime": 1.04}, "[001]": {"in_quanta_of_2e2_over_h_per_nm_of_width": 6.75, "per_area_of_the_cross_section_per_fOhm_m2": 1.23, "the_bulk's_per_fOhm_m2": 1.55, "over_the_bulk's": 0.793, "quanta_with_the_chemical_potential_shifted_by_eV": {"-0.2": 6.71, "-0.1": 6.71, "+0.1": 6.8, "+0.2": 7.1}, "conductivity_over_the_bulk's_if_all_states_had_one_lifetime": 0.662}}, "density_of_states_at_the_chemical_potential_per_eV_and_atom_of_the_conductor": 0.446, "the_bulk's_density_of_states": 0.405, "work_function_eV": 4.27, "excess_energy_eV_per_atom": 0.537, "excess_energy_per_nominal_surface_J_m2": 1.13}, "RPBE": {"lengths_scaled_by": 1.0187, "ballistic_conductance_along": {"[1-10]": {"in_quanta_of_2e2_over_h_per_nm_of_width": 9.37, "per_area_of_the_cross_section_per_fOhm_m2": 1.69, "the_bulk's_per_fOhm_m2": 1.44, "over_the_bulk's": 1.17, "quanta_with_the_chemical_potential_shifted_by_eV": {"-0.2": 8.68, "-0.1": 9.14, "+0.1": 9.61, "+0.2": 9.91}, "conductivity_over_the_bulk's_if_all_states_had_one_lifetime": 1.03}, "[001]": {"in_quanta_of_2e2_over_h_per_nm_of_width": 6.6, "per_area_of_the_cross_section_per_fOhm_m2": 1.19, "the_bulk's_per_fOhm_m2": 1.53, "over_the_bulk's": 0.776, "quanta_with_the_chemical_potential_shifted_by_eV": {"-0.2": 6.54, "-0.1": 6.61, "+0.1": 6.59, "+0.2": 6.77}, "conductivity_over_the_bulk's_if_all_states_had_one_lifetime": 0.636}}, "density_of_states_at_the_chemical_potential_per_eV_and_atom_of_the_conductor": 0.456, "the_bulk's_density_of_states": 0.411, "work_function_eV": 4.18, "excess_energy_eV_per_atom": 0.434, "excess_energy_per_nominal_surface_J_m2": 0.89}}, "agreement_on_the_conductance_per_area": {"[1-10]": {"range_across_methods_as_percent_of_their_mean": 4, "it_is": "above the bulk's in every method"}, "[001]": {"range_across_methods_as_percent_of_their_mean": 4, "it_is": "below the bulk's in every method"}}, "inside_the_film": {"about": "In r²SCAN. The shares of the conductance along [1-10] weigh each state by its projections on the atoms' spheres, which favour d orbitals.", "layers": 3, "spacings_of_the_top_layers_in_the_bulk_and_here_A": [[1.41, 1.395], [1.41, 1.395]], "percent_of_the_conductance_by_layer_from_the_top": [["Al", 34.3], ["Al", 31.4], ["Al", 34.3]]}, "structure_in_r²SCAN": {"repeat_A": [[2.8202, 0.0, 0.0], [0.0, 3.9884, 0.0]], "currents'_directions": {"[1-10]": [1.0, 0.0, 0.0], "[001]": [0.0, 1.0, 0.0]}, "atoms_A": [["Al", 0.0, 0.0, 7.505], ["Al", 1.41, 1.994, 8.9], ["Al", 0.0, 0.0, 10.295]]}, "run_times": ["r²SCAN relaxation of a bulk crystal, in VASP, 2 runs (1 atoms): 12 to 28 s each on 16 vCPUs (AMD EPYC).", "r²SCAN bands of a bulk crystal, in VASP (1 atoms): 173 s on 16 vCPUs (AMD EPYC).", "PBEsol relaxation of a bulk crystal, in VASP, 2 runs (1 atoms): 6 to 7 s each on 16 vCPUs (AMD EPYC).", "PBEsol bands of a bulk crystal, in VASP (1 atoms): 65 s on 16 vCPUs (AMD EPYC).", "RPBE relaxation of a bulk crystal, in VASP, 2 runs (1 atoms): 6 to 8 s each on 16 vCPUs (AMD EPYC).", "RPBE bands of a bulk crystal, in VASP (1 atoms): 56 s on 16 vCPUs (AMD EPYC).", "PBEsol relaxation of a film, in VASP, 2 runs (3 atoms): 7 to 49 s each on 16 vCPUs (AMD EPYC, Intel Xeon).", "r²SCAN relaxation of a film, in VASP (3 atoms): 88 s on 16 vCPUs (AMD EPYC).", "r²SCAN single point of a film, in VASP, 2 runs (3 atoms): 60 to 94 s each on 16 vCPUs (AMD EPYC, Intel Xeon).", "r²SCAN bands of a film, in VASP (3 atoms): 349 s on 16 vCPUs (Intel Xeon).", "r²SCAN single point of a bulk crystal, in VASP (1 atoms): 405 s on 16 vCPUs (AMD EPYC).", "PBEsol bands of a film, in VASP (3 atoms): 224 s on 16 vCPUs (AMD EPYC).", "PBEsol single point of a bulk crystal, in VASP (1 atoms): 137 s on 16 vCPUs (AMD EPYC).", "RPBE bands of a film, in VASP (3 atoms): 150 s on 16 vCPUs (AMD EPYC).", "RPBE single point of a bulk crystal, in VASP (1 atoms): 217 s on 16 vCPUs (Intel Xeon)."]}